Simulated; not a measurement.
{"material": "amorphous Ca₅₅Mg₄₅", "nominal_atomic_percent": {"Ca": 55.0, "Mg": 45.0}, "how_its_cells_were_made": "The learned potential PET-MAD-S 1.6 cooled 6 melts of about 100 atoms (starting temperature 1300 to 1400 K) at 14 to 15 K/ps, with its pressure corrected to DFT's, to 45% of their starting temperature, and then to 300 K in a few ps. VASP, in r²SCAN at one k-point, without spin, then relaxed each glass's atoms and volume at 0 K. So fast a quench leaves more disorder than a real glass has, and the composition may really crystallise or unmix.", "cell": "Number 4 of 6. One cell's values scatter about the glass's.", "atoms_in_the_cell": {"Ca": 55, "Mg": 45}, "structure": {"method": "A learned potential's quench, relaxed in r²SCAN by VASP.", "cubic_cell_side_angstrom": 14.953, "positions_angstrom": {"Ca": [[8.26, 13.49, 7.57], [0.75, 14.85, 13.42], [3.18, 1.93, 12.15], [8.16, 5.92, 9.46], [4.71, 10.09, 13.5], [12.25, 1.57, 12.58], [6.0, 7.28, 0.44], [9.38, 0.05, 10.82], [5.21, 7.58, 8.0], [13.66, 11.49, 14.25], [3.54, 13.3, 7.01], [14.36, 9.04, 2.19], [5.54, 14.45, 4.13], [2.21, 12.15, 0.63], [6.18, 10.61, 6.05], [11.96, 5.82, 2.06], [6.89, 1.71, 12.93], [12.79, 4.2, 10.0], [11.53, 13.97, 5.03], [2.44, 10.82, 4.3], [1.15, 7.19, 4.69], [11.86, 2.73, 4.23], [14.22, 12.75, 2.86], [13.76, 9.59, 10.96], [8.59, 12.42, 3.59], [10.88, 6.98, 11.46], [7.49, 12.07, 12.0], [5.55, 14.83, 9.87], [2.97, 4.74, 6.87], [14.55, 7.13, 8.15], [4.01, 0.48, 0.76], [4.47, 11.01, 9.84], [10.6, 10.18, 13.12], [7.98, 4.81, 2.49], [9.69, 3.52, 14.53], [10.21, 0.59, 1.68], [13.51, 13.31, 10.81], [3.19, 5.6, 13.11], [4.91, 7.37, 4.2], [11.82, 8.17, 5.12], [0.55, 3.79, 3.41], [1.23, 8.7, 13.87], [7.34, 13.6, 0.21], [14.18, 10.61, 6.24], [4.44, 3.24, 3.51], [0.07, 14.15, 7.37], [11.72, 0.89, 8.24], [6.91, 4.73, 6.25], [8.21, 9.67, 9.36], [8.48, 1.65, 5.13], [5.44, 10.99, 2.21], [2.34, 7.98, 10.36], [5.16, 4.04, 9.93], [14.74, 2.93, 7.15], [8.61, 8.53, 3.3]], "Mg": [[10.83, 12.24, 1.15], [12.5, 4.91, 13.55], [7.92, 2.13, 8.64], [0.08, 5.68, 0.29], [10.51, 11.88, 10.41], [11.17, 9.22, 1.32], [11.62, 10.92, 3.7], [2.25, 14.11, 3.7], [7.27, 5.32, 12.82], [11.5, 9.43, 8.53], [13.39, 2.77, 0.74], [4.24, 13.49, 12.8], [5.31, 1.72, 6.88], [2.93, 5.75, 1.7], [9.98, 5.47, 5.1], [13.13, 5.36, 5.68], [9.85, 10.71, 6.24], [2.7, 1.65, 8.67], [0.02, 1.46, 10.29], [0.18, 3.44, 12.8], [5.51, 7.5, 11.32], [11.88, 12.42, 7.91], [9.59, 3.46, 11.09], [2.46, 1.41, 5.6], [12.99, 14.6, 0.32], [1.64, 11.57, 12.09], [11.13, 6.55, 7.97], [8.49, 7.83, 6.58], [14.54, 0.72, 4.51], [8.18, 10.26, 0.37], [2.16, 13.99, 10.26], [1.12, 11.26, 8.99], [9.57, 7.04, 14.79], [10.24, 3.75, 7.55], [7.06, 1.7, 1.69], [2.52, 9.26, 7.15], [7.85, 8.51, 12.65], [3.0, 8.77, 1.66], [14.65, 6.37, 11.89], [0.64, 0.7, 1.67], [1.97, 3.13, 0.32], [10.65, 13.54, 13.43], [12.89, 7.86, 14.13], [5.25, 3.78, 0.16], [1.46, 4.39, 10.05]]}}, "density": {"method": "The volume that VASP's r²SCAN gave after the learned potential's quench.", "known_error": "Against 31 measured amorphous metals it was 3% high on average, and its root-mean-square error in a change was 9%.", "g_per_cm3": 1.64}, "resistivity": {"method": "Calculated by the Kubo–Greenwood formula, in r²SCAN without spin, by our plane-wave PAW DFT code, at 500 eV on a shifted 3×3×3 mesh. The formula's delta function is broadened to a half-width of 0.1 eV at 1/e of its height. The conductivity is averaged over the axes. The structure is VASP's relaxed one, with no thermal motion, so the temperature enters only by the Fermi function. Spin–orbit coupling, localisation beyond the cell, and a real sample's impurities, voids and surfaces are left out.", "known_error": "It narrowly missed our bar on 93 measured amorphous metals with under 40% of Mn, Fe and Co. It was about 10% low on average, and the root-mean-square error of the logarithm was 26% (32% among films), against 53% for one constant. By a split made afterwards, the 71 that are based on transition metals give 21% against 28%, with 83% of clearly different pairs in the right order, where our bar is 85%. All ten that measure over 300 µΩ cm came out at 0.4 to 0.7 of that. Only one of the 93 held nitrogen, and none was a boride or phosphide of an early transition metal.", "cautions": ["Some of these results are doubtful; see the notes after them."], "at_300_k_microohm_cm": 68.4, "at_other_broadenings_microohm_cm": {"0.05 eV": 64.9, "0.2 eV": 75.8, "0.4 eV": 107.0}, "notes_on_the_results": {"cautions": ["Among the 16 checked alloys that were calculated at under 100 µΩ cm, one constant did nearly as well as this method (27% against 24%), and so good a conductor can need a larger cell."]}}, "density_of_states": {"method": "Our sums over the same levels, in r²SCAN without spin, by our plane-wave PAW DFT code, each broadened by exp(−x²/s²) with s = 0.15 eV, and counting both spins.", "known_error": "It wasn't checked against measurements. A measured Sommerfeld coefficient is larger than the bare one, by the electrons' coupling to vibrations and spins.", "at_the_fermi_level_per_ev_and_atom": 0.82}, "run_times": ["r²SCAN ground state and Kubo–Greenwood sums in our DFT code (100 atoms): 416 s on 16 vCPUs (AMD EPYC)."]}